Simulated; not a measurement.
{"formula": "Cs2SBr4", "space_group": "I4/mmm", "property": "band gap", "method": {"name": "HSE06, without phonons or spin–orbit coupling, but for the values that name the coupling", "program": "dft", "known_error": "In our tests on 150 semiconductors to which it gave 1 to 4 eV, HSE06 missed the measured gap by 0.3 eV on average, and was up to about 1 eV too narrow in ionic ones."}, "notes": ["HSE06's band edges were sought on its k-mesh, at points where the ground state's bands lie at or near their edges, and where its own levels pointed to a narrower gap. So a place that symmetry doesn't fix is usually taken from those bands, and is only rough.", "Coordinates of k are in the reciprocal axes of the conventional cell."], "values": {"band_gap_eV": 2.97, "gap_type": "indirect", "valence_top_at": "zone-boundary point k = (0.5, 0.5, 0.5)", "conduction_bottom_at": "near k = (0.5, 0, 0)", "least_direct_gap_eV": 3.02, "least_direct_gap_at": "zone-boundary point k = (0.5, 0, 0.5)", "band_gap_with_spin_orbit_eV": 2.97}, "structure": {"cell": {"a": 7.621, "c": 9.79}, "sites": [["Cs", "4d", 0, 0.5, 0.25], ["S", "2a", 0, 0, 0], ["Br", "8h", 0.2346, 0.2346, 0]], "relaxed_in": "r²SCAN+rVV10", "starting_structure": "a calculated one from the Alexandria database"}, "ground_state": {"method": "r²SCAN+rVV10", "program": "dft", "energy_above_hull_meV_per_atom": 83, "band_gap_eV": 2.08, "magnetic_order": "none"}, "notes_on_the_results": {"notes": ["Spin–orbit coupling doesn't change the gap in r²SCAN on this structure, and so is taken not to change HSE06's."]}, "run_times": {"this_property": ["HSE06 single point with band energies (7 atoms, 45 k-points, bands at 5 k-points): 14 s on 16 vCPUs (Intel Xeon).", "r²SCAN single point, 2 runs (7 atoms): 7 s (45 k-points) and 10 s (5×5×5 k-mesh) on 4 vCPUs (Intel Xeon).", "r²SCAN single point with band energies, 2 runs (7 atoms, 45 k-points): 13 s (bands at 20 k-points) and 15 s (bands at 39 k-points) on 4 vCPUs (Intel Xeon).", "r²SCAN+SOC single point with band energies (7 atoms, 45 k-points, with a search for the band edges over many further k-points): 13 s on 16 vCPUs (Intel Xeon).", "Together these used 10 vCPU-minutes.", "Of these, the runs added for a study of the band edges with spin–orbit coupling (methods run: r²SCAN, r²SCAN+SOC) used 6.5 vCPU-minutes.", "A calculation may also rest on runs that weren't added for it."]}}